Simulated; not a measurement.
{"formula": "Na2YbCdSb2", "space_group": "Pmc2_1", "property": "Seebeck coefficient against doping and temperature", "of": {"carriers": "electrons"}, "method": {"name": "Boltzmann equation at a constant relaxation time, on HSE06's bands with spin–orbit coupling, as our own script fitted them to its levels and r²SCAN's", "program": "The DFT code and BoltzTraP2 26.3.1", "known_error": "In our tests on five undoped semimetals at 300 K, it had the wrong sign in two, and missed the measured coefficients by 8 to 79 μV/K, while it gave another, Fe₂VAl, a false gap of about 1 eV. In later tests with the DFT code on ScAs and WSi₂, whose bands overlap by over 1 eV, it had the right signs, and missed their small coefficients by up to 7 μV/K. In our tests on 16 doped crystals with gaps under 1 eV in r²SCAN, it missed 66 measured coefficients by 20 μV/K in the median, and nine in ten by under 70."}, "notes": ["BoltzTraP2 interpolated the bands from 249 k-points that symmetry leaves distinct, and misses further points near the edges by about 2 meV.", "Each mass is that of one parabolic band with as many electrons and the same conductivity or Seebeck coefficient. Those are of the electrons alone, and count the undoped crystal's own among them.", "The values without an axis are for grains of all orientations side by side.", "While one sign of carrier conducts, the coefficient depends on how the relaxation time changes with energy, and not on its length. The second set of values has scattering in proportion to the density of states, which in doped crystals missed measurements by more, nearly always falling short, and sometimes had the wrong sign.", "Doping only moves the Fermi level in the static crystal's bands, which is crude at 10²¹ per cm³. Phonon drag and polarons are left out, and whether the crystal can be so doped or so heated isn't calculated.", "The remaining notes are on the crystal's structure and ground state.", "r²SCAN binds trivalent Yb too weakly, by about 0.6 eV for each Yb atom beyond its usual error, and divalent YbCl₂ by 0.4, in our tests against measurement.", "r²SCAN puts ytterbium's filled 4f states too high, so the real gap may be much wider than r²SCAN's."], "caution": "Some of these results are doubtful; see the notes after them.", "values": {"net_doping_per_cm3": [1e+18, 1e+19, 1e+20, 1e+21], "seebeck_coefficient_microvolt_per_K": {"300 K": [-439, -256, -105, -40], "600 K": [-550, -360, -180, -74], "900 K": [-388, -413, -238, -101]}, "seebeck_coefficient_with_scattering_by_density_of_states_microvolt_per_K": {"300 K": [-285, -118, -65, -13], "600 K": [-437, -252, -113, -29], "900 K": [-345, -319, -158, -44]}, "seebeck_coefficient_by_axis_microvolt_per_K": {"a": {"300 K": [-434, -252, -102, -48], "600 K": [-544, -357, -180, -85], "900 K": [-286, -409, -244, -114]}, "b": {"300 K": [-464, -276, -110, -35], "600 K": [-564, -368, -183, -66], "900 K": [-535, -423, -236, -92]}, "c": {"300 K": [-406, -229, -97, -37], "600 K": [-531, -343, -172, -69], "900 K": [-305, -395, -229, -95]}}, "conductivity_over_relaxation_time_1e18_per_ohm_m_s": {"300 K": [0.073, 0.68, 5.8, 51], "600 K": [0.06, 0.59, 5.6, 51], "900 K": [0.15, 0.58, 5.4, 50]}, "conductivity_over_relaxation_time_by_axis_1e18_per_ohm_m_s": {"a": {"300 K": [0.083, 0.77, 6.3, 60], "600 K": [0.067, 0.65, 6.1, 61], "900 K": [0.19, 0.65, 6.0, 61]}, "b": {"300 K": [0.085, 0.83, 8.0, 69], "600 K": [0.08, 0.79, 7.8, 68], "900 K": [0.18, 0.79, 7.5, 66]}, "c": {"300 K": [0.05, 0.44, 3.1, 24], "600 K": [0.034, 0.33, 2.9, 24], "900 K": [0.088, 0.31, 2.8, 24]}}, "undoped_seebeck_coefficient_microvolt_per_K": {"600 K": -221, "900 K": -322}, "undoped_seebeck_coefficient_with_scattering_by_density_of_states_microvolt_per_K": {"600 K": -314, "900 K": -307}, "undoped_seebeck_coefficient_by_axis_microvolt_per_K": {"a": {"600 K": 23, "900 K": -183}, "b": {"600 K": -724, "900 K": -548}, "c": {"600 K": -78, "900 K": -213}}, "undoped_conductivity_over_relaxation_time_1e18_per_ohm_m_s": {"600 K": 0.0069, "900 K": 0.13}, "undoped_conductivity_over_relaxation_time_by_axis_1e18_per_ohm_m_s": {"a": {"600 K": 0.01, "900 K": 0.17}, "b": {"600 K": 0.0062, "900 K": 0.14}, "c": {"600 K": 0.0045, "900 K": 0.077}}, "undoped_carriers_of_each_sign_per_cm3": {"600 K": 7.4e+16, "900 K": 1.8e+18}, "fermi_level_above_the_conduction_band_bottom_eV": {"300 K": [-0.05, 0.01, 0.11, 0.39], "600 K": [-0.18, -0.06, 0.08, 0.38], "900 K": [-0.27, -0.16, 0.04, 0.36]}, "conductivity_mass_in_electron_masses": {"300 K": [0.39, 0.41, 0.48, 0.55], "600 K": [0.47, 0.47, 0.5, 0.55], "900 K": [0.5, 0.51, 0.52, 0.56]}, "seebeck_mass_in_electron_masses": {"300 K": [0.66, 0.72, 0.82, 1.4], "600 K": [0.81, 0.82, 0.87, 1.3], "900 K": [0.91, 0.91, 0.95, 1.2]}, "highest_power_factor_over_relaxation_time_1e10_W_per_m_K2_s": {"300 K": 8.4, "600 K": 28, "900 K": 52}, "doping_at_that_power_factor_per_cm3": {"300 K": 1e+21, "600 K": 1e+21, "900 K": 1e+21}, "seebeck_coefficient_at_that_power_factor_microvolt_per_K": {"300 K": -40, "600 K": -74, "900 K": -101}, "with_a_coefficient_of_at_least_100_microvolt_per_K": {"highest_power_factor_over_relaxation_time_1e10_W_per_m_K2_s": {"300 K": 6.6, "600 K": 22}, "doping_at_that_power_factor_per_cm3": {"300 K": 6e+19, "600 K": 4e+20}, "seebeck_coefficient_at_that_power_factor_microvolt_per_K": {"300 K": -132, "600 K": -101}}, "gap_of_these_bands_eV": 0.68}, "structure": {"cell": {"a": 4.616, "b": 9.124, "c": 7.695}, "sites": [["Na", "2a", 0, 0.1696, 0], ["Na", "2b", 0.5, 0.0773, 0.316], ["Yb", "2a", 0, 0.4441, 0.3753], ["Cd", "2b", 0.5, 0.313, 0.7116], ["Sb", "2a", 0, 0.1573, 0.5961], ["Sb", "2b", 0.5, 0.3811, 0.0911]], "relaxed_in": "r²SCAN+rVV10", "starting_structure": "a calculated one from the Materials Project"}, "ground_state": {"method": "r²SCAN+rVV10", "program": "dft", "energy_above_hull_meV_per_atom": 0, "magnetic_order": "none"}, "notes_on_the_results": {"notes": ["The bands are r²SCAN's, corrected by a fit to HSE06's own levels at 62 k-points. Near the edges the fit misses a point that is left out of it by about 28 meV, on average.", "The bands have a gap of 0.68 eV, against an overlap of 0.03 eV in r²SCAN with spin–orbit coupling. HSE06 was made self-consistent on a thin k-mesh, which can widen a narrow gap by about 0.05 eV. HSE06 places f bands only roughly, so these results would be unreliable if the narrow f bands of Yb lay near a band edge, which this calculation doesn't tell.", "Within 0.3 eV of their bottom, the conduction bands have minima at Γ (one valley), at the zone-boundary point k = (0.5, 0.5, 0) (one valley, 0.04 eV higher) and at a point near k = (0.5, 0.5, 0.33) (2 valleys, 0.28 eV higher). Here k is in the reciprocal axes of the conventional cell. Near the valence band's top the fit misses one of HSE06's own levels by 88 meV. Valleys with a barrier of under 15 meV between them count as one.", "The undoped crystal's own electrons and holes change the coefficient by 10 μV/K or more up to 10¹⁹ per cm³ at 900 K, and the second set's often at heavier doping and lower temperature too. Those values hang on the gap, and on giving electrons and holes the same relaxation time.", "The undoped values hang on the gap, and the coefficient above all on the assumption that electrons and holes have the same relaxation time. At 600 K they hold only for a perfect crystal, since a real one's defects can outnumber so few carriers. At 300 K the gap is too wide for the sums to give them.", "The highest power factor is sought among the dopings of 10¹⁷ to 10²¹ per cm³ that give the coefficient the carriers' own sign, and leave the Fermi level within 0.5 eV of the gap. At 300, 600 and 900 K it is still rising at one of those limits. At 300 and 600 K its coefficient is under 100 μV/K in size, so the carriers' own conduction of heat would leave a poor thermoelectric.", "The remaining notes are on the crystal's structure and ground state.", "Spin–orbit coupling takes the ground state's density of states at the Fermi level from 0.00 to 3.11 per eV per atom."]}, "run_times": {"this_property": ["r²SCAN single point, 2 runs (12 atoms): 28 s (45 k-points) and 61 s (120 k-points) on 4 vCPUs (AMD EPYC).", "r²SCAN single point with band energies (12 atoms, 72 k-points, bands at 102 k-points): 45 s on 16 vCPUs (AMD EPYC).", "r²SCAN single point with band energies (12 atoms, 72 k-points, bands at 15 k-points): 37 s on 4 vCPUs (AMD EPYC).", "r²SCAN+SOC single point with band energies, 8 runs (12 atoms, 60 k-points): from 25 s (bands at 8 k-points) to 63 s (bands at 53 k-points) on 16 vCPUs, summing to 6.2 min.", "Gaussian-process model of a hybrid's correction to the bands, 5 runs: 2 to 4 s each on 4 vCPUs (Intel Xeon), summing to 14 s.", "HSE06+SOC single point with band energies, 8 runs (12 atoms, 18 k-points, light settings): from 5.1 min (bands at 6 k-points) to 14 min (bands at 9 k-points) on 32 vCPUs, summing to 61 min.", "BoltzTraP2, band interpolation and Boltzmann transport (12 atoms, 26 bands, 249 irreducible k-points): 17 s on 4 vCPUs (Intel Xeon).", "BoltzTraP2, band interpolation and search for valleys (12 atoms, 26 bands, 249 irreducible k-points): 8 s on 4 vCPUs (Intel Xeon).", "Together these used 35 vCPU-hours."]}}